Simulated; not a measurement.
{"material": "amorphous Be₂Tm₂O₅ on GaN", "family": "amorphous insulators on GaN and silicon carbide", "design": {"channel": "GaN", "host": "Tm", "guest": "Be", "share": 0.5, "nitrogen": 0}, "what": "one periodic stack of amorphous Be₂Tm₂O₅ and GaN(0001), with two interfaces", "formula": "Be28Ga120Tm28H18N120O79", "method": "Quenched from the melt with the learned potential PET-MAD, and partly relaxed in r²SCAN (our DFT code) with the channel's inner planes held. The barriers use this stack's line-up, HSE06 edges for the channel, and dielectric-dependent PBE0 edges for the vibrating glass. The channel is two mirrored halves, whose backs are capped with hydrogen and face each other across a gap.", "check_against_measurements": {"summary": "Barriers for holes were compared with 18 photoemission values from three groups, mostly of simple oxides on GaN. A change of insulator within one group's values was 0.63 eV off, against 1.03 eV for predicting no change, but among the metal oxides alone it was hardly better than predicting no change. Barriers for electrons failed the same check (1.6 eV off, no better than no change), and oxynitrides, the interface's own dipole and the other properties are unchecked.", "properties": {"barrier for holes": {"bar": "missed, with an error in a change of 0.63 eV, where 0.5 was allowed and predicting no change gives 1.03", "least_change_taken_as_resolved": "0.65 eV"}}, "failed": {"barrier for electrons": "an error in a change of 1.63 eV, against a bar of 0.50 and 1.60 for predicting no change"}}, "known_limit": "Against 12 measured cases on GaN and SiC, ten of this method's conduction edges were within about 0.8 eV, as often high as low. MgO's was about 3 eV too low, and that of an oxide of Al and Ti 1.5 eV too high. So a change in the barrier for electrons between insulators was no better than predicting none. Where our DFT code holds a lanthanide's 4f shell in the core, it uses pslibrary's PAW files with an added f projector. That projector was set by agreement with VASP, so a repeat in VASP isn't wholly independent.", "caveats": ["The learned potential treated Tm as Lu. DFT has Tm with its 4f shell in the core, so the edges leave out any 4f levels.", "By our own rule, a cell is partly crystallised if its cations' strongest Bragg peak is over half a perfect crystal's. Glassy ones have 0.15 to 0.4 of it, and some lie between.", "The hybrid's gaps of these glasses can miss those of real films by about 2 eV either way. Silica's is 9.9 eV against a measured 8.9 (Afanas'ev and Stesmans, 2000), and MgO's barriers on GaN are 2.3 eV for holes and 0.1 for electrons, against a measured 1.2 and 2.8 (Supardan and colleagues, 2019)."], "quench_ps": 14.1, "partly_crystallised": false, "strongest_bragg_peak_of_the_cations": 0.148, "barriers_ev": {"electrons": 1.584, "holes": 1.676}, "r2scan_gap_at_one_k_point_ev": 2.348, "largest_force_left_ev_angstrom": 0.069, "structure_from_learned_potential": {"lattice_angstrom": [[9.567, 5.524, 0.0], [-9.567, 5.524, 0.0], [0.0, 0.0, 45.166]], "sites_fractional": [["Ga", 0.999, 0.4983, 0.6179], ["Ga", 0.1666, 0.8289, 0.6214], ["Ga", 0.0043, 0.0003, 0.6197], ["Ga", 0.1682, 0.3317, 0.6208], ["Ga", 0.3296, 0.6562, 0.6217], ["Ga", 0.329, 0.1626, 0.6198], ["Ga", 0.502, 0.497, 0.6229], ["Ga", 0.6658, 0.828, 0.6215], ["Ga", 0.5014, 0.9991, 0.6219], ["Ga", 0.6654, 0.331, 0.6213], ["Ga", 0.8352, 0.6653, 0.6229], ["Ga", 0.8312, 0.1706, 0.6193], ["N", 0.1697, 0.6654, 0.6061], ["N", 0.3335, 0.9968, 0.6077], ["N", 0.1668, 0.1667, 0.6054], ["N", 0.3364, 0.4959, 0.6069], ["N", 0.4975, 0.8286, 0.6086], ["N", 0.4984, 0.3295, 0.6075], ["N", 0.6669, 0.6639, 0.6075], ["N", 0.8325, 0.9995, 0.6081], ["N", 0.6634, 0.1652, 0.6059], ["N", 0.8293, 0.4971, 0.6065], ["N", 0.0012, 0.8318, 0.6071], ["N", 0.0016, 0.3311, 0.6063], ["Ga", 0.1679, 0.6672, 0.5634], ["Ga", 0.3335, 0.9994, 0.564], ["Ga", 0.1668, 0.167, 0.563], ["Ga", 0.3343, 0.4996, 0.5639], ["Ga", 0.4995, 0.8326, 0.5644], ["Ga", 0.5001, 0.3334, 0.564], ["Ga", 0.6667, 0.6659, 0.5643], ["Ga", 0.833, 0.9996, 0.564], ["Ga", 0.6658, 0.1667, 0.5633], ["Ga", 0.832, 0.4998, 0.5636], ["Ga", 0.9999, 0.8325, 0.5639], ["Ga", 0.0007, 0.3329, 0.5631], ["N", 0.0, 0.5, 0.5495], ["N", 0.1667, 0.8333, 0.5495], ["N", 0.0, 0.0, 0.5495], ["N", 0.1667, 0.3333, 0.5495], ["N", 0.3333, 0.6667, 0.5495], ["N", 0.3333, 0.1667, 0.5495], ["N", 0.5, 0.5, 0.5495], ["N", 0.6667, 0.8333, 0.5495], ["N", 0.5, 0.0, 0.5495], ["N", 0.6667, 0.3333, 0.5495], ["N", 0.8333, 0.6667, 0.5495], ["N", 0.8333, 0.1667, 0.5495], ["Ga", 0.0, 0.5, 0.5062], ["Ga", 0.1667, 0.8333, 0.5062], ["Ga", 0.0, 0.0, 0.5062], ["Ga", 0.1667, 0.3333, 0.5062], ["Ga", 0.3333, 0.6667, 0.5062], ["Ga", 0.3333, 0.1667, 0.5062], ["Ga", 0.5, 0.5, 0.5062], ["Ga", 0.6667, 0.8333, 0.5062], ["Ga", 0.5, 0.0, 0.5062], ["Ga", 0.6667, 0.3333, 0.5062], ["Ga", 0.8333, 0.6667, 0.5062], ["Ga", 0.8333, 0.1667, 0.5062], ["N", 0.1667, 0.6667, 0.492], ["N", 0.3333, 1.0, 0.492], ["N", 0.1667, 0.1667, 0.492], ["N", 0.3333, 0.5, 0.492], ["N", 0.5, 0.8333, 0.492], ["N", 0.5, 0.3333, 0.492], ["N", 0.6667, 0.6667, 0.492], ["N", 0.8333, 1.0, 0.492], ["N", 0.6667, 0.1667, 0.492], ["N", 0.8333, 0.5, 0.492], ["N", 0.0, 0.8333, 0.492], ["N", 1.0, 0.3333, 0.492], ["Ga", 0.1667, 0.6667, 0.4487], ["Ga", 0.3333, 1.0, 0.4487], ["Ga", 0.1667, 0.1667, 0.4487], ["Ga", 0.3333, 0.5, 0.4487], ["Ga", 0.5, 0.8333, 0.4487], ["Ga", 0.5, 0.3333, 0.4487], ["Ga", 0.6667, 0.6667, 0.4487], ["Ga", 0.8333, 1.0, 0.4487], ["Ga", 0.6667, 0.1667, 0.4487], ["Ga", 0.8333, 0.5, 0.4487], ["Ga", 0.0, 0.8333, 0.4487], ["Ga", 1.0, 0.3333, 0.4487], ["N", 0.0, 0.5, 0.4345], ["N", 0.1667, 0.8333, 0.4345], ["N", 0.0, 0.0, 0.4345], ["N", 0.1667, 0.3333, 0.4345], ["N", 0.3333, 0.6667, 0.4345], ["N", 0.3333, 0.1667, 0.4345], ["N", 0.5, 0.5, 0.4345], ["N", 0.6667, 0.8333, 0.4345], ["N", 0.5, 0.0, 0.4345], ["N", 0.6667, 0.3333, 0.4345], ["N", 0.8333, 0.6667, 0.4345], ["N", 0.8333, 0.1667, 0.4345], ["Ga", 0.0, 0.5, 0.3912], ["Ga", 0.1667, 0.8333, 0.3912], ["Ga", 0.0, 0.0, 0.3912], ["Ga", 0.1667, 0.3333, 0.3912], ["Ga", 0.3333, 0.6667, 0.3912], ["Ga", 0.3333, 0.1667, 0.3912], ["Ga", 0.5, 0.5, 0.3912], ["Ga", 0.6667, 0.8333, 0.3912], ["Ga", 0.5, 0.0, 0.3912], ["Ga", 0.6667, 0.3333, 0.3912], ["Ga", 0.8333, 0.6667, 0.3912], ["Ga", 0.8333, 0.1667, 0.3912], ["N", 0.1667, 0.6667, 0.377], ["N", 0.3333, 1.0, 0.377], ["N", 0.1667, 0.1667, 0.377], ["N", 0.3333, 0.5, 0.377], ["N", 0.5, 0.8333, 0.377], ["N", 0.5, 0.3333, 0.377], ["N", 0.6667, 0.6667, 0.377], ["N", 0.8333, 1.0, 0.377], ["N", 0.6667, 0.1667, 0.377], ["N", 0.8333, 0.5, 0.377], ["N", 0.0, 0.8333, 0.377], ["N", 1.0, 0.3333, 0.377], ["H", 0.3333, 1.0, 0.3544], ["H", 0.1667, 0.1667, 0.3544], ["H", 0.3333, 0.5, 0.3544], ["H", 0.5, 0.8333, 0.3544], ["H", 0.6667, 0.6667, 0.3544], ["H", 0.6667, 0.1667, 0.3544], ["H", 0.8333, 0.5, 0.3544], ["H", 0.0, 0.8333, 0.3544], ["H", 1.0, 0.3333, 0.3544], ["Ga", 0.9956, 0.497, 0.9997], ["Ga", 0.1674, 0.8319, 0.0008], ["Ga", 0.9963, 0.9971, 0.9991], ["Ga", 0.1661, 0.3364, 0.9994], ["Ga", 0.3359, 0.6677, 0.0009], ["Ga", 0.3323, 0.1681, 0.9995], ["Ga", 0.4976, 0.5015, 0.9996], ["Ga", 0.6654, 0.8315, 0.0011], ["Ga", 0.4988, 0.0045, 0.0003], ["Ga", 0.6645, 0.3385, 0.0016], ["Ga", 0.8374, 0.6685, 0.9993], ["Ga", 0.8338, 0.1678, 0.0012], ["N", 0.1655, 0.662, 0.0138], ["N", 0.3311, 0.001, 0.0144], ["N", 0.1637, 0.167, 0.0125], ["N", 0.3331, 0.5005, 0.0147], ["N", 0.4998, 0.8373, 0.0141], ["N", 0.4967, 0.3356, 0.0145], ["N", 0.6679, 0.6641, 0.0139], ["N", 0.8307, 0.9991, 0.0146], ["N", 0.6673, 0.1707, 0.0139], ["N", 0.834, 0.5027, 0.0148], ["N", 0.0018, 0.8355, 0.0143], ["N", 0.9997, 0.3339, 0.0144], ["Ga", 0.1663, 0.6656, 0.0573], ["Ga", 0.333, 0.0002, 0.0575], ["Ga", 0.1662, 0.1666, 0.0567], ["Ga", 0.3334, 0.4998, 0.0576], ["Ga", 0.5001, 0.834, 0.0575], ["Ga", 0.4993, 0.3338, 0.0576], ["Ga", 0.6671, 0.6658, 0.0573], ["Ga", 0.8333, 0.9998, 0.0576], ["Ga", 0.667, 0.1671, 0.0575], ["Ga", 0.834, 0.5009, 0.0577], ["Ga", 0.0001, 0.8338, 0.0573], ["Ga", 0.0003, 0.3338, 0.0575], ["N", 0.0, 0.5, 0.0717], ["N", 0.1667, 0.8333, 0.0717], ["N", 0.0, 0.0, 0.0717], ["N", 0.1667, 0.3333, 0.0717], ["N", 0.3333, 0.6667, 0.0717], ["N", 0.3333, 0.1667, 0.0717], ["N", 0.5, 0.5, 0.0717], ["N", 0.6667, 0.8333, 0.0717], ["N", 0.5, 0.0, 0.0717], ["N", 0.6667, 0.3333, 0.0717], ["N", 0.8333, 0.6667, 0.0717], ["N", 0.8333, 0.1667, 0.0717], ["Ga", 0.0, 0.5, 0.115], ["Ga", 0.1667, 0.8333, 0.115], ["Ga", 0.0, 0.0, 0.115], ["Ga", 0.1667, 0.3333, 0.115], ["Ga", 0.3333, 0.6667, 0.115], ["Ga", 0.3333, 0.1667, 0.115], ["Ga", 0.5, 0.5, 0.115], ["Ga", 0.6667, 0.8333, 0.115], ["Ga", 0.5, 0.0, 0.115], ["Ga", 0.6667, 0.3333, 0.115], ["Ga", 0.8333, 0.6667, 0.115], ["Ga", 0.8333, 0.1667, 0.115], ["N", 0.1667, 0.6667, 0.1292], ["N", 0.3333, 1.0, 0.1292], ["N", 0.1667, 0.1667, 0.1292], ["N", 0.3333, 0.5, 0.1292], ["N", 0.5, 0.8333, 0.1292], ["N", 0.5, 0.3333, 0.1292], ["N", 0.6667, 0.6667, 0.1292], ["N", 0.8333, 1.0, 0.1292], ["N", 0.6667, 0.1667, 0.1292], ["N", 0.8333, 0.5, 0.1292], ["N", 0.0, 0.8333, 0.1292], ["N", 1.0, 0.3333, 0.1292], ["Ga", 0.1667, 0.6667, 0.1725], ["Ga", 0.3333, 1.0, 0.1725], ["Ga", 0.1667, 0.1667, 0.1725], ["Ga", 0.3333, 0.5, 0.1725], ["Ga", 0.5, 0.8333, 0.1725], ["Ga", 0.5, 0.3333, 0.1725], ["Ga", 0.6667, 0.6667, 0.1725], ["Ga", 0.8333, 1.0, 0.1725], ["Ga", 0.6667, 0.1667, 0.1725], ["Ga", 0.8333, 0.5, 0.1725], ["Ga", 0.0, 0.8333, 0.1725], ["Ga", 1.0, 0.3333, 0.1725], ["N", 0.0, 0.5, 0.1867], ["N", 0.1667, 0.8333, 0.1867], ["N", 0.0, 0.0, 0.1867], ["N", 0.1667, 0.3333, 0.1867], ["N", 0.3333, 0.6667, 0.1867], ["N", 0.3333, 0.1667, 0.1867], ["N", 0.5, 0.5, 0.1867], ["N", 0.6667, 0.8333, 0.1867], ["N", 0.5, 0.0, 0.1867], ["N", 0.6667, 0.3333, 0.1867], ["N", 0.8333, 0.6667, 0.1867], ["N", 0.8333, 0.1667, 0.1867], ["Ga", 0.0, 0.5, 0.23], ["Ga", 0.1667, 0.8333, 0.23], ["Ga", 0.0, 0.0, 0.23], ["Ga", 0.1667, 0.3333, 0.23], ["Ga", 0.3333, 0.6667, 0.23], ["Ga", 0.3333, 0.1667, 0.23], ["Ga", 0.5, 0.5, 0.23], ["Ga", 0.6667, 0.8333, 0.23], ["Ga", 0.5, 0.0, 0.23], ["Ga", 0.6667, 0.3333, 0.23], ["Ga", 0.8333, 0.6667, 0.23], ["Ga", 0.8333, 0.1667, 0.23], ["N", 0.1667, 0.6667, 0.2442], ["N", 0.3333, 1.0, 0.2442], ["N", 0.1667, 0.1667, 0.2442], ["N", 0.3333, 0.5, 0.2442], ["N", 0.5, 0.8333, 0.2442], ["N", 0.5, 0.3333, 0.2442], ["N", 0.6667, 0.6667, 0.2442], ["N", 0.8333, 1.0, 0.2442], ["N", 0.6667, 0.1667, 0.2442], ["N", 0.8333, 0.5, 0.2442], ["N", 0.0, 0.8333, 0.2442], ["N", 1.0, 0.3333, 0.2442], ["H", 0.3333, 1.0, 0.2668], ["H", 0.1667, 0.1667, 0.2668], ["H", 0.3333, 0.5, 0.2668], ["H", 0.5, 0.8333, 0.2668], ["H", 0.6667, 0.6667, 0.2668], ["H", 0.6667, 0.1667, 0.2668], ["H", 0.8333, 0.5, 0.2668], ["H", 0.0, 0.8333, 0.2668], ["H", 1.0, 0.3333, 0.2668], ["O", 0.575, 0.7341, 0.7163], ["O", 0.471, 0.8746, 0.9117], ["Be", 0.0136, 0.7061, 0.946], ["Tm", 0.0264, 0.647, 0.8221], ["Tm", 0.1847, 0.4819, 0.8657], ["Tm", 0.6832, 0.6344, 0.6912], ["Tm", 0.6599, 0.4493, 0.757], ["O", 0.8104, 0.1777, 0.6605], ["Tm", 0.0108, 0.6843, 0.7438], ["O", 0.8676, 0.5921, 0.8598], ["Tm", 0.0234, 0.0533, 0.7431], ["Tm", 0.5167, 0.3685, 0.9319], ["Tm", 0.6472, 0.0708, 0.9245], ["O", 0.6533, 0.3005, 0.6631], ["O", 0.5178, 0.4344, 0.7224], ["O", 0.9375, 0.3174, 0.7238], ["O", 0.9573, 0.4748, 0.9586], ["O", 0.3726, 0.5727, 0.8344], ["O", 0.9918, 0.4533, 0.8845], ["Tm", 0.4289, 0.5494, 0.74], ["Be", 0.6914, 0.511, 0.8668], ["O", 0.4752, 0.1587, 0.9125], ["Be", 0.2414, 0.4747, 0.6787], ["O", 0.8266, 0.0293, 0.7239], ["Be", 0.5219, 0.7906, 0.8953], ["O", 0.2615, 0.76, 0.8146], ["O", 0.2994, 0.1556, 0.6609], ["Tm", 0.3803, 0.1398, 0.8687], ["O", 0.1622, 0.7994, 0.9608], ["O", 0.5851, 0.2226, 0.7617], ["O", 0.669, 0.3718, 0.9609], ["O", 0.4952, 0.0293, 0.9599], ["Tm", 0.653, 0.8765, 0.7555], ["Tm", 0.8005, 0.7934, 0.9304], ["O", 0.724, 0.2506, 0.8178], ["O", 0.4795, 0.5135, 0.9575], ["O", 0.8046, 0.9992, 0.9183], ["O", 0.8904, 0.6132, 0.7848], ["O", 0.534, 0.8008, 0.8625], ["O", 0.9543, 0.9793, 0.9589], ["O", 0.5062, 0.0046, 0.7965], ["O", 0.3265, 0.6247, 0.6626], ["O", 0.3489, 0.3323, 0.8755], ["O", 0.3471, 0.4313, 0.7804], ["Be", 0.6446, 0.3357, 0.8226], ["Be", 0.0789, 0.3918, 0.74], ["O", 0.6761, 0.8309, 0.6633], ["Tm", 0.0106, 0.3542, 0.9274], ["Be", 0.6592, 0.1556, 0.6734], ["O", 0.1423, 0.0781, 0.8685], ["O", 0.3608, 0.1836, 0.9591], ["Be", 0.8057, 0.9447, 0.8082], ["O", 0.169, 0.3705, 0.959], ["Tm", 0.2659, 0.7475, 0.9266], ["Be", 0.5474, 0.1068, 0.7272], ["Tm", 0.9047, 0.0426, 0.8766], ["O", 0.1619, 0.1489, 0.707], ["Be", 0.4244, 0.103, 0.9448], ["Tm", 0.754, 0.6857, 0.8036], ["O", 0.3931, 0.9602, 0.8562], ["Be", 0.082, 0.6568, 0.673], ["O", 0.1903, 0.1302, 0.7754], ["Be", 0.2873, 0.8096, 0.8481], ["O", 0.6119, 0.3436, 0.8568], ["O", 0.2298, 0.5349, 0.9138], ["O", 0.2275, 0.4807, 0.7139], ["O", 0.0057, 0.5121, 0.6575], ["Be", 0.6444, 0.1487, 0.7836], ["Be", 0.877, 0.0517, 0.9484], ["Tm", 0.2026, 0.9755, 0.6953], ["Be", 0.3771, 0.8382, 0.7432], ["O", 0.8406, 0.6651, 0.6628], ["O", 0.8624, 0.8294, 0.884], ["Be", 0.8071, 0.1731, 0.7324], ["O", 0.0458, 0.6909, 0.9139], ["O", 0.8473, 0.1647, 0.9598], ["Tm", 0.5851, 0.9861, 0.8395], ["Be", 0.3693, 0.854, 0.7891], ["O", 0.6583, 0.5253, 0.9005], ["Be", 0.2816, 0.5079, 0.945], ["O", 0.522, 0.4843, 0.6635], ["O", 0.3492, 0.1637, 0.8212], ["O", 0.3606, 0.6613, 0.9592], ["O", 0.3053, 0.7543, 0.7157], ["O", 0.0556, 0.4643, 0.822], ["Tm", 0.9397, 0.2565, 0.8018], ["Be", 0.1917, 0.2297, 0.8786], ["Tm", 0.2545, 0.5656, 0.7943], ["O", 0.1833, 0.3311, 0.662], ["Tm", 0.7866, 0.3195, 0.8715], ["Tm", 0.3674, 0.0947, 0.7728], ["O", 0.0787, 0.2866, 0.7653], ["Be", 0.1643, 0.1834, 0.6733], ["O", 0.5267, 0.0097, 0.663], ["O", 0.7677, 0.1319, 0.7696], ["O", 0.5594, 0.688, 0.911], ["O", 0.0258, 0.0371, 0.6602], ["O", 0.5288, 0.9565, 0.733], ["O", 0.8944, 0.0694, 0.8284], ["Tm", 0.4753, 0.2896, 0.6873], ["Be", 0.9091, 0.7597, 0.8615], ["Tm", 0.4741, 0.8163, 0.6869], ["O", 0.8034, 0.5415, 0.7218], ["O", 0.4175, 0.745, 0.7698], ["O", 0.9762, 0.8222, 0.8305], ["O", 0.1684, 0.6894, 0.8658], ["O", 0.0577, 0.6075, 0.7055], ["O", 0.0419, 0.8772, 0.728], ["Be", 0.8035, 0.3966, 0.9461], ["O", 0.1236, 0.5501, 0.7556], ["Be", 0.203, 0.2849, 0.7828], ["O", 0.6134, 0.6033, 0.8515], ["Tm", 0.111, 0.0588, 0.8206], ["Tm", 0.8452, 0.0232, 0.6781], ["Be", 0.5374, 0.6996, 0.8399], ["Tm", 0.4129, 0.397, 0.8272], ["Tm", 0.8616, 0.4111, 0.6937], ["O", 0.7308, 0.1094, 0.8739], ["O", 0.8686, 0.9182, 0.7807], ["O", 0.654, 0.825, 0.8144], ["O", 0.6379, 0.641, 0.765], ["Be", 0.5171, 0.673, 0.9476], ["O", 0.7823, 0.302, 0.9187], ["O", 0.0729, 0.2605, 0.8873], ["Be", 0.1868, 0.6033, 0.721], ["O", 0.6502, 0.8012, 0.961], ["O", 0.2792, 0.8788, 0.764], ["O", 0.6153, 0.4378, 0.805], ["Be", 0.0271, 0.6115, 0.8856], ["O", 0.8723, 0.6854, 0.9585], ["O", 0.1646, 0.8113, 0.6624], ["O", 0.1653, 0.28, 0.8192], ["O", 0.4027, 0.1059, 0.7183], ["Be", 0.5973, 0.6115, 0.8873], ["O", 0.6874, 0.1886, 0.709]]}, "structure_after_r2scan": {"lattice_angstrom": [[9.567, 5.524, 0.0], [-9.567, 5.524, 0.0], [0.0, 0.0, 45.166]], "sites_fractional": [["Ga", 0.0004, 0.4995, 0.618], ["Ga", 0.1676, 0.8287, 0.6214], ["Ga", 0.0043, 0.9993, 0.6183], ["Ga", 0.1682, 0.3324, 0.6196], ["Ga", 0.3317, 0.6566, 0.6221], ["Ga", 0.3299, 0.1653, 0.6206], ["Ga", 0.5049, 0.498, 0.6236], ["Ga", 0.6719, 0.8334, 0.6232], ["Ga", 0.5016, 0.9998, 0.6214], ["Ga", 0.6684, 0.3343, 0.6185], ["Ga", 0.8374, 0.6665, 0.6228], ["Ga", 0.8313, 0.171, 0.6204], ["N", 0.1722, 0.6662, 0.6062], ["N", 0.3335, 0.9989, 0.608], ["N", 0.1686, 0.1678, 0.6051], ["N", 0.3385, 0.4966, 0.607], ["N", 0.5005, 0.8294, 0.6092], ["N", 0.4982, 0.3307, 0.607], ["N", 0.6689, 0.6669, 0.6082], ["N", 0.8343, 0.0022, 0.6077], ["N", 0.6651, 0.1646, 0.6055], ["N", 0.8337, 0.501, 0.6057], ["N", 0.0031, 0.8315, 0.6066], ["N", 0.0008, 0.3315, 0.6062], ["Ga", 0.1683, 0.6674, 0.5635], ["Ga", 0.3333, 0.9999, 0.5642], ["Ga", 0.1674, 0.1673, 0.5628], ["Ga", 0.3349, 0.5, 0.564], ["Ga", 0.5001, 0.8324, 0.5649], ["Ga", 0.4992, 0.3335, 0.5639], ["Ga", 0.6669, 0.6665, 0.5648], ["Ga", 0.8327, 0.0001, 0.564], ["Ga", 0.6663, 0.1662, 0.5631], ["Ga", 0.8332, 0.5009, 0.5632], ["Ga", 0.0001, 0.8321, 0.5637], ["Ga", 0.0, 0.3327, 0.5633], ["N", 0.0, 0.5, 0.5495], ["N", 0.1667, 0.8333, 0.5495], ["N", 0.0, 0.0, 0.5495], ["N", 0.1667, 0.3333, 0.5495], ["N", 0.3333, 0.6667, 0.5495], ["N", 0.3333, 0.1667, 0.5495], ["N", 0.5, 0.5, 0.5495], ["N", 0.6667, 0.8333, 0.5495], ["N", 0.5, 0.0, 0.5495], ["N", 0.6667, 0.3333, 0.5495], ["N", 0.8333, 0.6667, 0.5495], ["N", 0.8333, 0.1667, 0.5495], ["Ga", 0.0, 0.5, 0.5062], ["Ga", 0.1667, 0.8333, 0.5062], ["Ga", 0.0, 0.0, 0.5062], ["Ga", 0.1667, 0.3333, 0.5062], ["Ga", 0.3333, 0.6667, 0.5062], ["Ga", 0.3333, 0.1667, 0.5062], ["Ga", 0.5, 0.5, 0.5062], ["Ga", 0.6667, 0.8333, 0.5062], ["Ga", 0.5, 0.0, 0.5062], ["Ga", 0.6667, 0.3333, 0.5062], ["Ga", 0.8333, 0.6667, 0.5062], ["Ga", 0.8333, 0.1667, 0.5062], ["N", 0.1667, 0.6667, 0.492], ["N", 0.3333, 1.0, 0.492], ["N", 0.1667, 0.1667, 0.492], ["N", 0.3333, 0.5, 0.492], ["N", 0.5, 0.8333, 0.492], ["N", 0.5, 0.3333, 0.492], ["N", 0.6667, 0.6667, 0.492], ["N", 0.8333, 1.0, 0.492], ["N", 0.6667, 0.1667, 0.492], ["N", 0.8333, 0.5, 0.492], ["N", 0.0, 0.8333, 0.492], ["N", 1.0, 0.3333, 0.492], ["Ga", 0.1667, 0.6667, 0.4487], ["Ga", 0.3333, 1.0, 0.4487], ["Ga", 0.1667, 0.1667, 0.4487], ["Ga", 0.3333, 0.5, 0.4487], ["Ga", 0.5, 0.8333, 0.4487], ["Ga", 0.5, 0.3333, 0.4487], ["Ga", 0.6667, 0.6667, 0.4487], ["Ga", 0.8333, 1.0, 0.4487], ["Ga", 0.6667, 0.1667, 0.4487], ["Ga", 0.8333, 0.5, 0.4487], ["Ga", 0.0, 0.8333, 0.4487], ["Ga", 1.0, 0.3333, 0.4487], ["N", 0.0, 0.5, 0.4345], ["N", 0.1667, 0.8333, 0.4345], ["N", 0.0, 0.0, 0.4345], ["N", 0.1667, 0.3333, 0.4345], ["N", 0.3333, 0.6667, 0.4345], ["N", 0.3333, 0.1667, 0.4345], ["N", 0.5, 0.5, 0.4345], ["N", 0.6667, 0.8333, 0.4345], ["N", 0.5, 0.0, 0.4345], ["N", 0.6667, 0.3333, 0.4345], ["N", 0.8333, 0.6667, 0.4345], ["N", 0.8333, 0.1667, 0.4345], ["Ga", 0.0, 0.5, 0.3912], ["Ga", 0.1667, 0.8333, 0.3912], ["Ga", 0.0, 0.0, 0.3912], ["Ga", 0.1667, 0.3333, 0.3912], ["Ga", 0.3333, 0.6667, 0.3912], ["Ga", 0.3333, 0.1667, 0.3912], ["Ga", 0.5, 0.5, 0.3912], ["Ga", 0.6667, 0.8333, 0.3912], ["Ga", 0.5, 0.0, 0.3912], ["Ga", 0.6667, 0.3333, 0.3912], ["Ga", 0.8333, 0.6667, 0.3912], ["Ga", 0.8333, 0.1667, 0.3912], ["N", 0.1667, 0.6667, 0.377], ["N", 0.3333, 1.0, 0.377], ["N", 0.1667, 0.1667, 0.377], ["N", 0.3333, 0.5, 0.377], ["N", 0.5, 0.8333, 0.377], ["N", 0.5, 0.3333, 0.377], ["N", 0.6667, 0.6667, 0.377], ["N", 0.8333, 1.0, 0.377], ["N", 0.6667, 0.1667, 0.377], ["N", 0.8333, 0.5, 0.377], ["N", 0.0, 0.8333, 0.377], ["N", 1.0, 0.3333, 0.377], ["H", 0.3333, 1.0, 0.3544], ["H", 0.1667, 0.1667, 0.3544], ["H", 0.3333, 0.5, 0.3544], ["H", 0.5, 0.8333, 0.3544], ["H", 0.6667, 0.6667, 0.3544], ["H", 0.6667, 0.1667, 0.3544], ["H", 0.8333, 0.5, 0.3544], ["H", 0.0, 0.8333, 0.3544], ["H", 1.0, 0.3333, 0.3544], ["Ga", 0.9964, 0.4992, 0.0006], ["Ga", 0.1666, 0.8315, 0.0006], ["Ga", 0.9957, 0.9971, 0.9992], ["Ga", 0.1654, 0.3372, 0.9998], ["Ga", 0.3355, 0.6685, 0.001], ["Ga", 0.331, 0.1683, 0.9997], ["Ga", 0.497, 0.5024, 0.9998], ["Ga", 0.6648, 0.8313, 0.0014], ["Ga", 0.4969, 0.0044, 0.0001], ["Ga", 0.6638, 0.3394, 0.0022], ["Ga", 0.8366, 0.6677, 0.9997], ["Ga", 0.8333, 0.1683, 0.0013], ["N", 0.1664, 0.663, 0.0145], ["N", 0.3299, 0.0012, 0.0144], ["N", 0.1627, 0.1674, 0.0126], ["N", 0.3328, 0.5013, 0.015], ["N", 0.4996, 0.838, 0.0141], ["N", 0.4955, 0.3359, 0.0147], ["N", 0.6676, 0.6642, 0.0142], ["N", 0.8305, 0.9997, 0.0147], ["N", 0.6663, 0.1707, 0.0139], ["N", 0.8338, 0.5026, 0.0155], ["N", 0.0014, 0.8355, 0.0143], ["N", 0.9986, 0.3345, 0.0146], ["Ga", 0.1666, 0.6659, 0.0575], ["Ga", 0.3326, 0.0001, 0.0574], ["Ga", 0.166, 0.1666, 0.0567], ["Ga", 0.3334, 0.5, 0.0577], ["Ga", 0.4999, 0.8342, 0.0575], ["Ga", 0.499, 0.334, 0.0576], ["Ga", 0.667, 0.6656, 0.0573], ["Ga", 0.8332, 0.9998, 0.0576], ["Ga", 0.6667, 0.167, 0.0574], ["Ga", 0.8339, 0.501, 0.058], ["Ga", 0.0001, 0.8337, 0.0573], ["Ga", 0.0002, 0.3339, 0.0576], ["N", 0.0, 0.5, 0.0717], ["N", 0.1667, 0.8333, 0.0717], ["N", 0.0, 0.0, 0.0717], ["N", 0.1667, 0.3333, 0.0717], ["N", 0.3333, 0.6667, 0.0717], ["N", 0.3333, 0.1667, 0.0717], ["N", 0.5, 0.5, 0.0717], ["N", 0.6667, 0.8333, 0.0717], ["N", 0.5, 0.0, 0.0717], ["N", 0.6667, 0.3333, 0.0717], ["N", 0.8333, 0.6667, 0.0717], ["N", 0.8333, 0.1667, 0.0717], ["Ga", 0.0, 0.5, 0.115], ["Ga", 0.1667, 0.8333, 0.115], ["Ga", 0.0, 0.0, 0.115], ["Ga", 0.1667, 0.3333, 0.115], ["Ga", 0.3333, 0.6667, 0.115], ["Ga", 0.3333, 0.1667, 0.115], ["Ga", 0.5, 0.5, 0.115], ["Ga", 0.6667, 0.8333, 0.115], ["Ga", 0.5, 0.0, 0.115], ["Ga", 0.6667, 0.3333, 0.115], ["Ga", 0.8333, 0.6667, 0.115], ["Ga", 0.8333, 0.1667, 0.115], ["N", 0.1667, 0.6667, 0.1292], ["N", 0.3333, 1.0, 0.1292], ["N", 0.1667, 0.1667, 0.1292], ["N", 0.3333, 0.5, 0.1292], ["N", 0.5, 0.8333, 0.1292], ["N", 0.5, 0.3333, 0.1292], ["N", 0.6667, 0.6667, 0.1292], ["N", 0.8333, 1.0, 0.1292], ["N", 0.6667, 0.1667, 0.1292], ["N", 0.8333, 0.5, 0.1292], ["N", 0.0, 0.8333, 0.1292], ["N", 1.0, 0.3333, 0.1292], ["Ga", 0.1667, 0.6667, 0.1725], ["Ga", 0.3333, 1.0, 0.1725], ["Ga", 0.1667, 0.1667, 0.1725], ["Ga", 0.3333, 0.5, 0.1725], ["Ga", 0.5, 0.8333, 0.1725], ["Ga", 0.5, 0.3333, 0.1725], ["Ga", 0.6667, 0.6667, 0.1725], ["Ga", 0.8333, 1.0, 0.1725], ["Ga", 0.6667, 0.1667, 0.1725], ["Ga", 0.8333, 0.5, 0.1725], ["Ga", 0.0, 0.8333, 0.1725], ["Ga", 1.0, 0.3333, 0.1725], ["N", 0.0, 0.5, 0.1867], ["N", 0.1667, 0.8333, 0.1867], ["N", 0.0, 0.0, 0.1867], ["N", 0.1667, 0.3333, 0.1867], ["N", 0.3333, 0.6667, 0.1867], ["N", 0.3333, 0.1667, 0.1867], ["N", 0.5, 0.5, 0.1867], ["N", 0.6667, 0.8333, 0.1867], ["N", 0.5, 0.0, 0.1867], ["N", 0.6667, 0.3333, 0.1867], ["N", 0.8333, 0.6667, 0.1867], ["N", 0.8333, 0.1667, 0.1867], ["Ga", 0.0, 0.5, 0.23], ["Ga", 0.1667, 0.8333, 0.23], ["Ga", 0.0, 0.0, 0.23], ["Ga", 0.1667, 0.3333, 0.23], ["Ga", 0.3333, 0.6667, 0.23], ["Ga", 0.3333, 0.1667, 0.23], ["Ga", 0.5, 0.5, 0.23], ["Ga", 0.6667, 0.8333, 0.23], ["Ga", 0.5, 0.0, 0.23], ["Ga", 0.6667, 0.3333, 0.23], ["Ga", 0.8333, 0.6667, 0.23], ["Ga", 0.8333, 0.1667, 0.23], ["N", 0.1667, 0.6667, 0.2442], ["N", 0.3333, 1.0, 0.2442], ["N", 0.1667, 0.1667, 0.2442], ["N", 0.3333, 0.5, 0.2442], ["N", 0.5, 0.8333, 0.2442], ["N", 0.5, 0.3333, 0.2442], ["N", 0.6667, 0.6667, 0.2442], ["N", 0.8333, 1.0, 0.2442], ["N", 0.6667, 0.1667, 0.2442], ["N", 0.8333, 0.5, 0.2442], ["N", 0.0, 0.8333, 0.2442], ["N", 1.0, 0.3333, 0.2442], ["H", 0.3333, 1.0, 0.2668], ["H", 0.1667, 0.1667, 0.2668], ["H", 0.3333, 0.5, 0.2668], ["H", 0.5, 0.8333, 0.2668], ["H", 0.6667, 0.6667, 0.2668], ["H", 0.6667, 0.1667, 0.2668], ["H", 0.8333, 0.5, 0.2668], ["H", 0.0, 0.8333, 0.2668], ["H", 1.0, 0.3333, 0.2668], ["O", 0.5756, 0.7278, 0.7169], ["O", 0.4768, 0.8776, 0.9116], ["Be", 0.0079, 0.6792, 0.9477], ["Tm", 0.0226, 0.6409, 0.8243], ["Tm", 0.1932, 0.4733, 0.8665], ["Tm", 0.691, 0.6358, 0.6918], ["Tm", 0.6613, 0.4465, 0.7566], ["O", 0.8092, 0.1783, 0.6621], ["Tm", 0.0198, 0.6826, 0.7449], ["O", 0.843, 0.5807, 0.8565], ["Tm", 0.0178, 0.0397, 0.7462], ["Tm", 0.5158, 0.3701, 0.9326], ["Tm", 0.6478, 0.0771, 0.9247], ["O", 0.6662, 0.313, 0.6587], ["O", 0.5154, 0.4281, 0.7228], ["O", 0.9171, 0.298, 0.7249], ["O", 0.962, 0.4909, 0.9592], ["O", 0.3743, 0.5752, 0.8345], ["O", 0.9947, 0.4514, 0.883], ["Tm", 0.4174, 0.5383, 0.7381], ["Be", 0.6758, 0.5069, 0.8653], ["O", 0.474, 0.1622, 0.9129], ["Be", 0.2341, 0.4703, 0.6779], ["O", 0.8211, 0.0178, 0.7283], ["Be", 0.5313, 0.7979, 0.8949], ["O", 0.2585, 0.7619, 0.8159], ["O", 0.3022, 0.1655, 0.6624], ["Tm", 0.3742, 0.1376, 0.8688], ["O", 0.1594, 0.7911, 0.9613], ["O", 0.5782, 0.2146, 0.761], ["O", 0.6685, 0.3763, 0.962], ["O", 0.4881, 0.0268, 0.9598], ["Tm", 0.6452, 0.8544, 0.7578], ["Tm", 0.8025, 0.7911, 0.9313], ["O", 0.7386, 0.2663, 0.8237], ["O", 0.477, 0.514, 0.9579], ["O", 0.7976, 0.9938, 0.9193], ["O", 0.8966, 0.6127, 0.7857], ["O", 0.5539, 0.8148, 0.862], ["O", 0.9525, 0.9785, 0.9592], ["O", 0.499, 0.0035, 0.7967], ["O", 0.3286, 0.6237, 0.6631], ["O", 0.332, 0.3402, 0.8738], ["O", 0.3349, 0.4266, 0.7802], ["Be", 0.6448, 0.3361, 0.8235], ["Be", 0.0668, 0.3762, 0.7402], ["O", 0.6927, 0.8488, 0.665], ["Tm", 0.0088, 0.3555, 0.9275], ["Be", 0.6533, 0.1625, 0.6711], ["O", 0.1379, 0.0766, 0.8693], ["O", 0.3581, 0.185, 0.9594], ["Be", 0.7999, 0.9402, 0.8098], ["O", 0.1657, 0.3731, 0.9599], ["Tm", 0.2718, 0.7521, 0.9267], ["Be", 0.5316, 0.103, 0.7255], ["Tm", 0.8974, 0.0387, 0.8781], ["O", 0.1125, 0.1326, 0.705], ["Be", 0.4211, 0.1045, 0.9449], ["Tm", 0.7551, 0.6797, 0.8053], ["O", 0.3988, 0.9657, 0.8566], ["Be", 0.0878, 0.6544, 0.6735], ["O", 0.1909, 0.1307, 0.7756], ["Be", 0.2947, 0.8129, 0.8491], ["O", 0.5893, 0.3378, 0.8563], ["O", 0.2275, 0.533, 0.9147], ["O", 0.2125, 0.4593, 0.7129], ["O", 0.0098, 0.5108, 0.6577], ["Be", 0.6234, 0.1218, 0.7784], ["Be", 0.8726, 0.0489, 0.9489], ["Tm", 0.1823, 0.9739, 0.6928], ["Be", 0.3787, 0.8312, 0.7435], ["O", 0.8469, 0.6693, 0.6626], ["O", 0.8564, 0.8236, 0.8846], ["Be", 0.83, 0.1572, 0.7412], ["O", 0.0433, 0.6814, 0.9145], ["O", 0.847, 0.1657, 0.9599], ["Tm", 0.599, 0.003, 0.8398], ["Be", 0.3647, 0.8509, 0.7899], ["O", 0.6519, 0.5209, 0.8999], ["Be", 0.2798, 0.509, 0.9457], ["O", 0.5292, 0.4852, 0.6641], ["O", 0.3399, 0.1596, 0.8218], ["O", 0.3614, 0.6633, 0.9594], ["O", 0.3201, 0.7292, 0.7179], ["O", 0.0642, 0.4677, 0.823], ["Tm", 0.9363, 0.2566, 0.8055], ["Be", 0.1825, 0.2249, 0.8799], ["Tm", 0.255, 0.5684, 0.795], ["O", 0.1737, 0.3275, 0.6608], ["Tm", 0.78, 0.3329, 0.8733], ["Tm", 0.3586, 0.0851, 0.7713], ["O", 0.0585, 0.2661, 0.7652], ["Be", 0.1616, 0.1848, 0.672], ["O", 0.5236, 0.0132, 0.6623], ["O", 0.7618, 0.1204, 0.7734], ["O", 0.558, 0.6885, 0.9111], ["O", 0.0306, 0.029, 0.6582], ["O", 0.5282, 0.9595, 0.7324], ["O", 0.8608, 0.0618, 0.8315], ["Tm", 0.4921, 0.2843, 0.6879], ["Be", 0.9028, 0.7508, 0.8626], ["Tm", 0.4844, 0.8202, 0.6872], ["O", 0.8073, 0.5424, 0.7217], ["O", 0.4198, 0.749, 0.7714], ["O", 0.9837, 0.8198, 0.8333], ["O", 0.1893, 0.6917, 0.8691], ["O", 0.0641, 0.6058, 0.706], ["O", 0.0395, 0.871, 0.7285], ["Be", 0.8057, 0.408, 0.9473], ["O", 0.1205, 0.5345, 0.7556], ["Be", 0.1905, 0.2783, 0.783], ["O", 0.6082, 0.6022, 0.8513], ["Tm", 0.1073, 0.0518, 0.8211], ["Tm", 0.8721, 0.0448, 0.6821], ["Be", 0.5387, 0.7033, 0.8394], ["Tm", 0.411, 0.394, 0.8265], ["Tm", 0.8586, 0.4062, 0.6932], ["O", 0.7261, 0.1202, 0.8773], ["O", 0.8865, 0.9218, 0.7861], ["O", 0.6497, 0.8154, 0.8119], ["O", 0.642, 0.6406, 0.7653], ["Be", 0.5166, 0.6742, 0.9477], ["O", 0.786, 0.3138, 0.9206], ["O", 0.0646, 0.2529, 0.89], ["Be", 0.1859, 0.5891, 0.7214], ["O", 0.6505, 0.7983, 0.9615], ["O", 0.272, 0.8653, 0.7633], ["O", 0.6148, 0.4348, 0.8045], ["Be", 0.0542, 0.6093, 0.8882], ["O", 0.87, 0.6784, 0.959], ["O", 0.167, 0.8095, 0.6626], ["O", 0.1467, 0.2679, 0.8191], ["O", 0.3768, 0.094, 0.7196], ["Be", 0.5984, 0.6152, 0.8874], ["O", 0.6447, 0.2106, 0.7045]]}, "definitions": "The barrier for holes is the channel's valence edge less the insulator's, and that for electrons is the insulator's conduction edge less the channel's. By our own rule, the glass's valence edge passes over one filled level for every 20 anions, which in oxides usually puts it 0.2 to 0.7 eV under the highest, and with nitrogen can put it further. Its conduction edge passes over up to as many empty levels that are spread over fewer than ten atoms.", "run_times": ["r²SCAN and HSE06 on the channel's crystal in our DFT code (4 atoms): 11 s on 16 vCPUs (Intel Xeon).", "melt, quench and vibrations of the glass with PET-MAD, 6 runs (117 atoms): 2,082 to 2,470 s each on 4 vCPUs (AMD EPYC).", "r²SCAN relaxation of the glass in our DFT code, 6 runs (117 atoms): 96 to 357 s each on 16 vCPUs (AMD EPYC, Intel Xeon).", "levels of the glass in our DFT code, once with HSE06 and twice with dielectric-dependent PBE0, 6 runs (117 atoms): 217 to 625 s each on 16 vCPUs (AMD EPYC, Intel Xeon).", "melt and quench of the insulator on the channel with PET-MAD, 10 runs (303 atoms): 866 to 1,833 s each on 16 vCPUs (AMD EPYC, Intel Xeon).", "r²SCAN relaxation of the stack in our DFT code, 10 runs (393 atoms): 395 to 1,281 s each on 16 vCPUs (AMD EPYC, Intel Xeon)."]}